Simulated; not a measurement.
{"formula": "SrZn5", "space_group": "P6/mmm", "property": "plasma frequency and Fermi velocity", "method": {"name": "r²SCAN", "program": "The DFT code and BoltzTraP2 26.3.1", "known_error": "In our tests on 28 metals, its plasma frequencies missed the measured ones by 13% in the median and were mostly too high, most of all in the magnets Fe and FeSn, at 1.7 and 2.6 times the measured."}, "notes": ["BoltzTraP2 interpolated the bands from 171 irreducible k-points. The sums over the Fermi surface are at 300 K, without spin–orbit coupling. The plasma frequency is Drude's, unscreened. All electrons are taken to have one mean free path λ, which isn't calculated. Correlations that make electrons heavier are left out.", "The remaining notes are on the crystal's structure and ground state.", "A real form can lie above another if it is made at high pressure or temperature. DFT can also misrank two forms, as r²SCAN puts rutile above anatase, and hcp Co above bcc."], "structure": {"cell": {"a": 5.476, "c": 4.2}, "sites": [["Sr", "1a", 0, 0, 0], ["Zn", "2c", "1/3", "2/3", 0], ["Zn", "3g", 0.5, 0, 0.5]], "relaxed_in": "r²SCAN", "starting_structure": "a calculated one from the Materials Project"}, "values": {"plasma_frequency_eV": 5.75, "rms_fermi_velocity_1e5_m_per_s": 8.34, "resistivity_times_mean_free_path_1e-16_ohm_m2": 13.3, "lowest_plasma_frequency_eV": 5.36, "highest_plasma_frequency_eV": 6.47, "resistivity_times_mean_free_path_along_best_axis_1e-16_ohm_m2": 11.4, "resistivity_times_mean_free_path_along_worst_axis_1e-16_ohm_m2": 14.5}, "ground_state": {"method": "r²SCAN", "program": "dft", "energy_above_hull_meV_per_atom": 27, "magnetic_order": "none"}, "notes_on_the_results": {"notes": ["The plasma frequency is 5.36 eV in the ab plane and 6.47 along c, with a root mean square of 5.75. On their own k-mesh, these sums have 0.33 states per eV and atom at the Fermi level.", "The resistivity times λ is 14.5 × 10⁻¹⁶ Ω m² in the ab plane and 11.4 along c, with a harmonic mean of 13.3.", "The remaining notes are on the crystal's structure and ground state.", "The crystal lies 27 meV per atom above another structure of this formula, a measured one (COD 2310336) in space group Pnma."]}, "run_times": {"this_property": ["r²SCAN single point with band energies, 3 runs (6 atoms, 490 k-points): from 11 s (bands at 72 k-points) to 14 s (bands at 320 k-points) on 4 vCPUs (AMD EPYC), summing to 37 s.", "BoltzTraP2, band interpolation and Boltzmann transport, 2 runs (6 atoms, 5 bands): 10 s (72 irreducible k-points) and 11 s (171 irreducible k-points) on 4 vCPUs (AMD EPYC).", "Together these used 3.9 vCPU-minutes."]}}